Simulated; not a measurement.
{"formula": "CePuI4", "space_group": "Imma", "property": "magnetic ordering temperature, exchange couplings and magnons", "method": {"name": "r²SCAN linear response, with a classical Monte Carlo", "program": "The DFT code and UppASD 6.0.2", "known_error": "Our tests had too few crystals with such spins to give its error, but a weak ferromagnet's temperature can be over ten times too high."}, "notes": ["These values belong to the calculated collinear order, which may well not be the real one, and another order would have others.", "Because of the f moments of Ce and Pu, none of the figures below is given as a value.", "The spins are turned slightly, with all the electrons free to relax, and the energy is mapped on E = −Σ J e·e over pairs of unit vectors, so a positive J favours parallel spins.", "The response is on a k-mesh of 216 points, with 132 empty bands and a smearing of 0.1 eV.", "The response leaves out the U with which the crystal was relaxed.", "The Curie–Weiss temperature is much rougher than an ordering temperature, and can have the wrong sign where couplings compete.", "The remaining notes are on the crystal's structure and ground state.", "The ground state's moments on plutonium are the spins alone, without the orbital moments that spin–orbit coupling brings. The real moments on plutonium, and their order, may be quite different, and in many such metals they vanish.", "r²SCAN+U can choose the wrong magnetic order, or give one to a crystal that really has none."], "caution": "Some of these results are doubtful; see the notes after them.", "structure": {"cell": {"a": 9.195, "b": 8.739, "c": 12.9}, "sites": [["Ce", "4a", 0, 0, 0], ["Pu", "4c", 0.25, 0.25, 0.25], ["I", "8h", 0, 0.0105, 0.7487], ["I", "8i", 0.237, 0.25, 0.5008]], "relaxed_in": "r²SCAN+U (U = 1 eV on Ce and 1 eV on Pu)", "starting_structure": "a calculated one from the Alexandria database"}, "values": {"curie_temperature_K": null}, "ground_state": {"method": "r²SCAN+U", "program": "dft", "energy_above_hull_meV_per_atom": 23, "magnetic_order": "ferromagnetic"}, "notes_on_the_results": {"notes": ["An oxide or a halide without a gap is often a false metal, whose couplings can be far from the real crystal's.", "In this calculation it is a metal. Its spins are Ce 1.90 and Pu 6.09 μB, with what they induce around them. Spin–orbit coupling is left out, and the functional describes the f moments of Ce and Pu badly, so what follows may be far from the truth.", "The chief couplings in meV, each with the first atom's number of such neighbours: Ce–Ce +23.4 (2 at 4.37 Å); Ce–Pu +13.0 (4 at 4.52 Å); Pu–Pu +14.3 (2 at 4.60 Å).", "All of one atom's couplings add up to: Ce +104, Pu +86.8 meV. The model fades them out between 7 and 14 Å, and each sum is of the faded ones, though the chief couplings are given whole.", "In the model this order is stable against every small turn, so no spiral, canting or other order lies lower.", "In a classical Monte Carlo (UppASD) it orders at 250 K, against 371 K in mean field. The Curie–Weiss temperature is +253 K.", "Magnons, by UppASD's linear spin-wave theory without anisotropy: their band is 155 meV wide, and the stiffness D of ħω = Dq² is 181 meV Å², the geometric mean of three principal values that run from 170 to 210. That is an exchange stiffness A of 2.2 pJ/m. The higher magnons would be broadened by the electrons' spin flips.", "The remaining notes are on the crystal's structure and ground state.", "The lowest calculated mixture of competing phases rests on the fitted energy of Pu, with which that metal's compounds can be off by 1 eV for each of its atoms. Alloys and other metal-rich compounds of Pu are left out in r²SCAN+U, and one of them might lower the mixture.", "The crystal comes out as a metal with its U, which suits insulators: a U favours moments, and an order of charges or orbitals that would open a gap can be missed.", "Spin–orbit coupling takes the ground state's density of states at the Fermi level from 0.53 to 0.67 per eV per atom."]}, "run_times": {"this_property": ["r²SCAN single point (12 atoms, 3×3×3 k-mesh, spin-polarised, light settings): 1.9 min on 4 vCPUs (AMD EPYC).", "r²SCAN single point with exchange couplings (12 atoms, 6×6×6 k-mesh, spin-polarised): 40 min on 32 vCPUs (Intel Xeon).", "UppASD, classical Heisenberg Monte Carlo temperature scan with the model's ground state and spin waves (4 spins and 180 couplings per cell, supercells of some thousands of spins): 24 s on 16 vCPUs (AMD EPYC).", "Together these used 21 vCPU-hours."]}}